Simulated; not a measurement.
{"formula": "CrVO4", "space_group": "P2/c", "property": "electric field gradients and quadrupole couplings", "method": {"name": "r²SCAN+U (U = 1 eV on Cr and 1 eV on V)", "program": "dft", "known_error": "In our tests on 74 crystals, none a known magnet or with a U, 83 quadrupole couplings lay typically 10% from the measured ones, but small ones can be far off, and in four salts with nearly degenerate d orbitals Fe's Mössbauer splittings were mostly 1.6 to 3 times too large."}, "notes": ["The gradients are for atoms at rest. Vzz is the tensor's principal value of largest size. A coupling is the size of eQVzz/h, for the isotope's tabulated quadrupole moment Q (Stone, IAEA, INDC(NDS)-0833, 2021). A site's number counts its element's sites in the structure's order.", "The gradients are those of the magnetic state, whose order, uneven filling of the orbitals or slight distortion can give a site a gradient or an asymmetry that the structure's symmetry forbids. Where it makes a site's atoms differ, the largest is given. An NQR line leaves out the hyperfine field of that order, which would split it.", "The remaining notes are on the crystal's structure and ground state.", "In our tests on oxides, the gap in r²SCAN with a U missed measured ones by 0.5 eV on average, and was about as often too wide as too narrow.", "r²SCAN+U can choose the wrong magnetic order, or give one to a crystal that really has none."], "caution": "Some of these results are doubtful; see the notes after them.", "values": {"sites": {"Cr": {"Vzz_1e21_V_per_m2": -0.3, "asymmetry": 0.94, "isotope": "53Cr", "quadrupole_coupling_size_MHz": 1.09, "highest_NQR_line_MHz": 0.62}, "V": {"Vzz_1e21_V_per_m2": 3.78, "asymmetry": 0.97, "Vzz_axis": "along b", "isotope": "51V", "quadrupole_coupling_size_MHz": 4.75, "highest_NQR_line_MHz": 0.914}, "O1": {"Vzz_1e21_V_per_m2": -3.88, "asymmetry": 0.6, "isotope": "17O", "quadrupole_coupling_size_MHz": 2.4, "highest_NQR_line_MHz": 0.678}, "O2": {"Vzz_1e21_V_per_m2": -4.31, "asymmetry": 0.8, "isotope": "17O", "quadrupole_coupling_size_MHz": 2.67, "highest_NQR_line_MHz": 0.728}}}, "structure": {"cell": {"a": 4.419, "b": 5.454, "c": 4.787, "beta": 89.85}, "sites": [["Cr", "2e", 0, 0.154, 0.25], ["V", "2f", 0.5, 0.6702, 0.25], ["O", "4g", 0.2406, 0.1235, 0.593], ["O", "4g", 0.277, 0.3857, 0.0703]], "relaxed_in": "r²SCAN+U (U = 1 eV on Cr and 1 eV on V)", "starting_structure": "a calculated one from the Alexandria database"}, "ground_state": {"method": "r²SCAN+U", "program": "dft", "energy_above_hull_meV_per_atom": 46, "magnetic_order": "antiferromagnetic"}, "notes_on_the_results": {"notes": ["By Löwdin's projections, V's d orbitals hold 3.10 electrons, and dxy + dx²−y² − (dxz + dyz)/2 − dz² is +0.07, with z along the axis of Vzz. These counts move charge from anions to cations, so they compare only between sites with like neighbours, and to about 0.03 electron. A positive imbalance makes Vzz more positive, but uneven p orbitals, which aren't counted, often outweigh it.", "Where the asymmetry is near 1, Vzz's sign and axis say little.", "The remaining notes are on the crystal's structure and ground state.", "The crystal lies 46 meV per atom above another structure of this formula, a measured one (COD 1537316) in space group Cmcm."]}, "run_times": {"this_property": ["r²SCAN+U single point with electric field gradients (24 atoms, 192 k-points, spin-polarised): 28 s on 16 vCPUs (Intel Xeon).", "r²SCAN+U single point (24 atoms, 192 k-points, spin-polarised): 35 s on 16 vCPUs (Intel Xeon).", "Together these used 17 vCPU-minutes."]}}